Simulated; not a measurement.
{"formula": "PrB6", "space_group": "Pm-3m", "property": "Bader charges", "method": {"name": "r²SCAN, with Bader's analysis of the density", "program": "our DFT code", "known_error": "In our tests on ten compounds of lanthanides with 4f in the core, our DFT code's charge on the lanthanide was 0.03 to 0.08 e higher than VASP's, and no other element's differed by more."}, "notes": ["A Bader charge is not an oxidation state: in a salt it's usually smaller, and in an alloy it also counts how the atoms share the space.", "Our own script averages the atoms' charges, and gives any maximum of the density on a bond between two like atoms of a non-metal or metalloid to those atoms.", "Electrons between the atoms, as in an electride, count as an atom's unless the density has a maximum there.", "The remaining notes are on the crystal's structure and ground state.", "Pr is calculated as trivalent, with its 4f electrons held in the core, so their moment and levels are left out. Its PAW file is pslibrary's, regenerated with an added f projector that was set by agreement with VASP."], "structure": {"cell": {"a": 4.141}, "sites": [["Pr", "1a", 0, 0, 0], ["B", "6f", 0.2001, 0.5, 0.5]], "relaxed_in": "r²SCAN", "starting_structure": "a measured one from the Crystallography Open Database"}, "values": {"mean_charges_e": {"Pr": 1.83, "B": -0.3}, "mean_basin_volumes_Å3": {"Pr": 18.8, "B": 8.7}}, "ground_state": {"method": "r²SCAN", "program": "our DFT code", "energy_above_hull_meV_per_atom": 0, "magnetic_order_without_4f_moments": "none"}, "run_times": {"this_property": ["Our DFT code, r²SCAN single point with Bader charges (7 atoms, 1,372 k-points): 11 s on 4 vCPUs (AMD EPYC)."]}}